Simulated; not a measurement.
{"formula": "Rh5In4Sn", "space_group": "P4/mmm", "property": "electric field gradients and quadrupole couplings", "method": {"name": "r²SCAN", "program": "dft", "known_error": "In our tests on 74 crystals, 83 quadrupole couplings of various elements lay typically 10% from the measured ones, and within 25% four times in five, though small ones can be far off."}, "notes": ["The gradients are for atoms at rest. Vzz is the tensor's principal value of largest size. A coupling is the size of eQVzz/h, for the isotope's tabulated quadrupole moment Q (Stone, IAEA, INDC(NDS)-0833, 2021). A site's number counts its element's sites in the structure's order.", "Spin–orbit coupling is left out, which can move the gradients at and beside In and Sn. In our tests it moved some heavy elements' by next to nothing, and Bi's in Bi₂Se₃ by over half."], "caution": "Some of these results are doubtful; see the notes after them.", "structure": {"cell": {"a": 3.12, "c": 17.01}, "sites": [["Rh", "1a", 0, 0, 0], ["Rh", "2g", 0, 0, 0.1984], ["Rh", "2g", 0, 0, 0.4027], ["In", "2h", 0.5, 0.5, 0.099], ["In", "2h", 0.5, 0.5, 0.2976], ["Sn", "1d", 0.5, 0.5, 0.5]], "relaxed_in": "r²SCAN", "starting_structure": "a calculated one from the Alexandria database"}, "values": {"sites": {"Rh1": {"Vzz_1e21_V_per_m2": 2.08, "asymmetry": 0.0}, "Rh2": {"Vzz_1e21_V_per_m2": 2.31, "asymmetry": 0.0}, "Rh3": {"Vzz_1e21_V_per_m2": 0.34, "asymmetry": 0.0}, "In1": {"Vzz_1e21_V_per_m2": -2.09, "asymmetry": 0.0, "Vzz_axis": "along c", "isotope": "115In", "quadrupole_coupling_size_MHz": 39.1, "highest_NQR_line_MHz": 6.51}, "In2": {"Vzz_1e21_V_per_m2": -2.41, "asymmetry": 0.0, "Vzz_axis": "along c", "isotope": "115In", "quadrupole_coupling_size_MHz": 45.1, "highest_NQR_line_MHz": 7.51}, "Sn": {"Vzz_1e21_V_per_m2": -6.31, "asymmetry": 0.0}}}, "ground_state": {"method": "r²SCAN", "program": "dft", "energy_above_hull_meV_per_atom": 31, "magnetic_order": "none"}, "notes_on_the_results": {"notes": ["By Löwdin's projections, In1's p orbital along the axis of Vzz holds 0.72 electrons, and the two across it 0.69 each on average; In2's p orbital along the axis of Vzz holds 0.73 electrons, and the two across it 0.69 each on average. These counts move charge from anions to cations, so they compare only between sites with like neighbours, and to about 0.03 electron. In our tests an imbalance of under 0.2 electron followed the gradient poorly.", "At Rh1, Rh2, Rh3 and Sn, a coarser mesh of k-points may change the gradient by up to a quarter, or by 0.04 × 10²¹ V/m² where it is small."]}, "run_times": {"this_property": ["r²SCAN single point with electric field gradients, 2 runs (10 atoms): 13 s (1,200 k-points) and 17 s (2,352 k-points) on 16 vCPUs (AMD EPYC).", "r²SCAN single point (10 atoms, 484 k-points): 24 s on 4 vCPUs (AMD EPYC).", "Together these used 9.6 vCPU-minutes."]}}